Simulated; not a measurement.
{"formula": "Ca2MgFeSi4O12", "space_group": "C2", "property": "refractive index and optical absorption", "method": {"name": "r²SCAN+U by independent particles, moved to HSE06's gap, without excitons, local fields, phonons or spin–orbit coupling", "program": "dft", "known_error": "We have no test on magnets, and in our tests on 54 other crystals with direct gaps over 1.2 eV, it missed the refractive index measured below the gap by 3% on average."}, "notes": ["Those differ slightly, which adds to the error of any difference between the runs, and can by itself fail a check.", "In a magnet one shift for all transitions is crude, and those within an ion's own shell, which colour many such crystals, are missing.", "The onsets share the error of HSE06's gap. In our tests on 44 magnetic insulators of 3d metals, HSE06 missed the measured gap, mostly an edge of absorption, by 0.7 eV on average, and was usually too wide.", "The remaining notes are on the crystal's structure and ground state.", "In our tests on oxides, the gap in r²SCAN with a U missed measured ones by 0.5 eV on average, and was about as often too wide as too narrow.", "r²SCAN+U can choose the wrong magnetic order, or give one to a crystal that really has none."], "caution": "Some of these results are doubtful; see the notes after them.", "values": {"refractive_index_at_long_wavelengths": 1.71, "electronic_permittivity": 2.93, "refractive_index_at_589_nm": 1.73, "refractive_index_at_589_nm_by_polarisation": {"at 36° from c": 1.71, "along b": 1.72, "at 52° from a": 1.74}, "birefringence_at_long_wavelengths": 0.03, "birefringence_at_589_nm": 0.031, "abbe_number": 60, "onset_of_direct_absorption_at_1_per_μm_eV": 5.51, "onset_above_band_gap_eV": 1.67, "onset_of_direct_absorption_at_10_per_μm_eV": 6.98, "direct_absorption_at_589_nm_per_μm": 0, "efficiency_of_an_ideal_solar_cell_0.5_μm_thick_by_direct_absorption_percent": 0.0}, "structure": {"cell": {"a": 9.8, "b": 8.974, "c": 5.265, "beta": 105.48}, "sites": [["Ca", "2a", 0, 0, 0], ["Ca", "2b", 0, 0.6004, 0.5], ["Mg", "2a", 0, 0.39, 0], ["Fe", "2b", 0, 0.2064, 0.5], ["Si", "4c", 0.2119, 0.7047, 0.0156], ["Si", "4c", 0.2136, 0.8905, 0.5183], ["O", "4c", 0.1165, 0.3897, 0.3915], ["O", "4c", 0.1186, 0.211, 0.9053], ["O", "4c", 0.1363, 0.5493, 0.9274], ["O", "4c", 0.1382, 0.0457, 0.4274], ["O", "4c", 0.1482, 0.816, 0.7516], ["O", "4c", 0.1511, 0.7797, 0.2543]], "relaxed_in": "r²SCAN+U (U = 2.5 eV on Fe)", "starting_structure": "a calculated one from the Materials Project"}, "ground_state": {"method": "r²SCAN+U", "program": "dft", "energy_above_hull_meV_per_atom": 1, "magnetic_order": "antiferromagnetic"}, "notes_on_the_results": {"notes": ["Every transition is moved up by 0.48 eV, which makes the least direct gap 3.85 eV, as in HSE06. That is also its band gap.", "The transition across r²SCAN+U's least direct gap is forbidden or nearly so: its Kane energy 2|p|²/m is under 0.01 eV. The first transition at that point whose mean Kane energy is 1 eV or more lies 2.47 eV higher.", "Direct absorption that is under 1 per μm, but can still matter in a thick piece, begins at the least direct gap of 3.85 eV.", "Some polarisation reaches 1 per μm at 5.49 eV, but from 5.66 to 5.95 eV none does, and only at 6.23 eV do they all. The first polarisation lies at 13° from a and the last at 45° from a, 58° apart. In between, the strongest absorption falls back to 0.46 per μm, at 5.87 eV.", "Up to 11 eV, the mean ε₂, smoothed, has a peak of 3.6 at 10.2 eV.", "A weaker band lies below the main absorption, and the onset at 1 per μm may be either's."]}, "run_times": {"this_property": ["HSE06 single point with band energies (40 atoms, 16 k-points, bands at 5 k-points, spin-polarised): 2.7 min on 16 vCPUs (AMD EPYC).", "PBEsol+U single point, 2 runs (40 atoms, 6 k-points, spin-polarised): 19 to 21 s each on 4 vCPUs (AMD EPYC).", "PBEsol+U search for the lowest filling of the orbitals (40 atoms, 6 k-points, spin-polarised, light settings): 4.9 min on 4 vCPUs (AMD EPYC).", "HSE06 single point with band energies (40 atoms, 16 k-points, bands at 5 k-points, spin-polarised): 13 min on 16 vCPUs (AMD EPYC).", "r²SCAN+U single point with independent-particle optics, 2 runs (40 atoms, 90 k-points, spin-polarised): 1.9 min (1 k-point for the optics, 88 empty bands) and 47 min (134 empty bands) on 16 vCPUs (AMD EPYC).", "Together these used 17 vCPU-hours."]}}